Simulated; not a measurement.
{"formula": "Ca2Zn", "space_group": "C2/m", "property": "electric field gradients and quadrupole couplings", "method": {"name": "r²SCAN", "program": "dft", "known_error": "In our tests on 74 crystals, 83 quadrupole couplings of various elements lay typically 10% from the measured ones, and within 25% four times in five, though small ones can be far off."}, "notes": ["The gradients are for atoms at rest. Vzz is the tensor's principal value of largest size. A coupling is the size of eQVzz/h, for the isotope's tabulated quadrupole moment Q (Stone, IAEA, INDC(NDS)-0833, 2021). A site's number counts its element's sites in the structure's order."], "caution": "Some of these results are doubtful; see the notes after them.", "values": {"sites": {"Ca1": {"Vzz_1e21_V_per_m2": 0.89, "asymmetry": 0.34, "isotope": "43Ca", "quadrupole_coupling_size_MHz": 0.877, "highest_NQR_line_MHz": 0.186}, "Ca2": {"Vzz_1e21_V_per_m2": 1.13, "asymmetry": 0.69, "isotope": "43Ca", "quadrupole_coupling_size_MHz": 1.11, "highest_NQR_line_MHz": 0.227}, "Zn": {"Vzz_1e21_V_per_m2": -4.28, "asymmetry": 0.53, "Vzz_axis": "towards a neighbouring Zn", "isotope": "67Zn", "quadrupole_coupling_size_MHz": 12.6, "highest_NQR_line_MHz": 3.61}}}, "structure": {"cell": {"a": 12.986, "b": 4.097, "c": 8.852, "beta": 125.79}, "sites": [["Ca", "4i", 0.0852, 0, 0.3735], ["Ca", "4i", 0.3254, 0, 0.9178], ["Zn", "4i", 0.3887, 0, 0.3369]], "relaxed_in": "r²SCAN", "starting_structure": "a calculated one from the Alexandria database"}, "ground_state": {"method": "r²SCAN", "program": "dft", "energy_above_hull_meV_per_atom": 11, "magnetic_order": "none"}, "notes_on_the_results": {"notes": ["At Ca1 and Ca2, a coarser mesh of k-points may change the gradient by up to a quarter, or by 0.04 × 10²¹ V/m² where it is small.", "The remaining notes are on the crystal's structure and ground state.", "The crystal lies 11 meV per atom above another structure of this formula, one built by analogy with a form of Ba₂Zn, in space group I4/mmm.", "No moments are counted, by the atomic spheres and the net moment, but the run that gives the ground state's energy is spin-polarised, which the real crystal may not be. Its spin density's absolute value adds up to 0.16 μB per atom. Other results here may be for a state without spin."]}, "run_times": {"this_property": ["r²SCAN single point with electric field gradients, 2 runs (6 atoms): 10 s (1,080 k-points) and 20 s (2,304 k-points) on 16 vCPUs (Intel Xeon)."]}}